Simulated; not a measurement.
{"reaction": "BiMe2(OH) → BiMe2 + OH", "what": "Loss of OH from hydroxodimethylbismuth as a radical, in the gas", "ligands": {"Me": "methyl", "OH": "hydroxo"}, "about": "Each species is calculated as one uncharged molecule in vacuum, in its lowest form found, whatever its form in a real solid, liquid or vapour. Molecules are chosen to fill series, and some have never been made.", "series": ["Loss of OH from MMe2(OH) as a radical, in the gas", "Loss of X from BiMe2X as a radical, in the gas", "Loss of OH from Bi(OH)Z2 as a radical, in the gas"], "method": {"program": "The DFT code, in Gaussian basis sets, with all electrons and scalar relativity (X2C).", "structures": "Shapes, conformers and spins were searched with the learned potential OrbMol-v2. The lowest few of each spin were then relaxed in PBE0-D3(BJ), which also gave the harmonic vibrations. That used x2c-TZVPPall on C and H, and the energies' basis on other atoms.", "energies": "Single points on those structures, each with a search for lower electronic states, in x2c-TZVPPall (quadruple zeta from K on) with added diffuse functions, and with no counterpoise correction. Open shells are unrestricted, and so is a singlet where that lowers it. Each species has the spin that is lowest in ωB97M-V, which is the main method. ωB97M(2) is a double hybrid.", "CCSD(T)": "On restricted Hartree–Fock orbitals, in x2c-TZVPPall, plus MP2's change on going to x2c-QZVPPall with added diffuse functions. Hf to Hg instead have cc-pwCVTZ-PP and cc-pwCVQZ-PP, with core potentials. The valence is correlated, with any shells just under it, and the rest is frozen. It isn't extrapolated to a complete basis.", "thermal_terms": "An ideal gas at 1 bar, of rigid rotors with PBE0-D3(BJ)'s unscaled harmonic vibrations. The entropy of modes under about 100 cm⁻¹ is damped by Grimme's formula. Only one conformer counts, so entropies and free energies of floppy molecules are rough. All the methods share these terms, and the spin–orbit shift.", "charges_and_bond_orders": "Intrinsic charges and spin populations come from the DFT code's own form of intrinsic atomic orbitals, and bond orders are Wiberg–Mayer indices in similar orbitals.", "spin_orbit_coupling": "Its shift is that of self-consistent two-component PBE0, in a triple-zeta basis with spin–orbit core potentials on heavy atoms. A light degenerate radical has its first-order lowering instead, and a free F, Cl or Br atom has its hydride's shift plus that lowering (an atom's from the DFT code's built-in PBE atom)."}, "check_against_measurements": "This reaction counts as unchecked, as the check had too few cases like it. On 36 measured main-group bond enthalpies (nearly all to H, halogens or alkyls, and none of them to Ga or In), ωB97M-V is off by a mean of 10 kJ/mol (3.1%), and passes the marks that were set beforehand.", "check_of_the_search": "Of 139 random reactions that were searched again, with 2.5 times the effort and other random starts, 0 of 263 species and 2 of 32 saddles came out over 4 kJ/mol lower. The largest fall in a barrier was 41 kJ/mol (13%). The reaction enthalpies moved by a mean of 0.1 kJ/mol (0.04%). That leaves out 1 whose repeat hadn't ended.", "products_less_reactants": {"enthalpy_at_298_K_kJ_per_mol": {"ωB97M-V": 302.7, "PBE0-D3(BJ)": 296.1, "r²SCAN-D4": 299.7, "ωB97M(2)": 310.6, "CCSD(T)": 304.8}, "agreement": "The 5 values agree on its sign. They span 14 kJ/mol, or 5% of ωB97M-V's.", "its_parts_kJ_per_mol": {"ωB97M-V electronic energy": 322.6, "spin–orbit shift": -10.8, "PBE0-D3(BJ) zero-point energy": -12.7, "heating to 298 K": 3.6}, "PBE0-D3(BJ)_entropy_at_298_K_J_per_mol_K": 142, "ωB97M-V_Gibbs_energy_at_1_bar_kJ_per_mol": {"298 K": 260, "500 K": 231, "700 K": 202}, "D3(BJ)_dispersion's_part_of_PBE0's_value_kJ_per_mol": 4.5}, "the_broken_bond_in_PBE0-D3(BJ)": {"ligand": "OH", "distances_Å": {"Bi–O": 2.086}, "bond_order": 0.75, "relaxed_force_constant_N_per_m": 260, "ligand's_intrinsic_charge_e": -0.5, "ligand's_Bader_charge_e": -0.61, "electronic_energy_to_part_the_unrelaxed_fragments_kJ_per_mol": 316, "their_relaxation_afterwards_kJ_per_mol": {"the rest": -1, "the ligand": 0}}, "ceilings_on_the_rate": {"method": "A rough ceiling, as no path was searched: the equilibrium constant, times the rate at which the two products would rejoin if every collision of hard spheres 5 Å across did so, and at most kT/h. A barrier to rejoining, a change of spin or the need to line up makes the real rate lower, perhaps by powers of ten. It's the forward rate alone, in the high-pressure limit, so a small molecule at a reactor's pressure can be far slower, and a surface far faster. The rates aren't checked against measurements, and an error of 10 kJ/mol changes one 8-fold at 300 °C. The methods share their entropies, whose error can be tenfold too, and isn't in the spread.", "200 °C": {"log10_of_the_rate_per_s": {"ωB97M-V": -15.9, "PBE0-D3(BJ)": -15.2, "r²SCAN-D4": -15.6, "ωB97M(2)": -16.8, "CCSD(T)": -16.2}, "spread_across_methods_in_powers_of_ten": 1.6, "in_ωB97M-V": {"set_by": "the products' parting", "ΔH_kJ_per_mol": 302, "log10_of_the_prefactor_of_exp(−ΔH/RT)_per_s": 17.4}}, "300 °C": {"log10_of_the_rate_per_s": {"ωB97M-V": -10.1, "PBE0-D3(BJ)": -9.5, "r²SCAN-D4": -9.9, "ωB97M(2)": -10.9, "CCSD(T)": -10.3}, "spread_across_methods_in_powers_of_ten": 1.3, "in_ωB97M-V": {"set_by": "the products' parting", "ΔH_kJ_per_mol": 301, "log10_of_the_prefactor_of_exp(−ΔH/RT)_per_s": 17.3}}, "400 °C": {"log10_of_the_rate_per_s": {"ωB97M-V": -6.1, "PBE0-D3(BJ)": -5.6, "r²SCAN-D4": -5.8, "ωB97M(2)": -6.7, "CCSD(T)": -6.2}, "spread_across_methods_in_powers_of_ten": 1.1, "in_ωB97M-V": {"set_by": "the products' parting", "ΔH_kJ_per_mol": 301, "log10_of_the_prefactor_of_exp(−ΔH/RT)_per_s": 17.3}}}, "species": [{"species": "BiMe2(OH)", "name": "hydroxodimethylbismuth", "formula": "C2H7BiO", "spin": "singlet", "starts_relaxed": {"by the learned potential": 24, "by DFT, until clearly higher": 2}, "in_PBE0-D3(BJ)": {"bonds_to_the_centre": [{"ligand": "Me", "count": 2, "distances_Å": {"Bi–C": 2.237}, "bond_order": 0.94, "relaxed_force_constant_N_per_m": 178, "ligand's_intrinsic_charge_e": -0.24}, {"ligand": "OH", "count": 1, "distances_Å": {"Bi–O": 2.086}, "bond_order": 0.75, "relaxed_force_constant_N_per_m": 260, "ligand's_intrinsic_charge_e": -0.5}], "angles_degrees": {"C–Bi–C": [92], "C–Bi–O": [92]}, "centre's_charge_e": {"intrinsic": 0.98, "Bader": 1.22}, "dipole_moment_D": 2.22, "highest_filled_level_eV": -6.88, "orbital_gap_eV": 6.05, "zero_point_energy_kJ_per_mol": 221.3, "entropy_at_298_K_J_per_mol_K": 374, "strongest_harmonic_infrared_bands_[cm⁻¹,km/mol]": [[487, 57], [540, 76], [880, 69], [3060, 22], [3904, 64]], "atoms_Å": "Bi 0.000 0.000 0.000; C 0.663 -0.413 2.096; H 0.733 0.546 2.606; H -0.066 -1.052 2.596; H 1.636 -0.901 2.086; C -1.773 1.166 0.703; H -1.384 1.997 1.290; H -2.338 1.543 -0.147; H -2.410 0.535 1.322; O 1.165 1.727 -0.115; H 1.700 1.714 -0.910"}}, {"species": "BiMe2", "name": "dimethylbismuth", "formula": "C2H6Bi", "spin": "doublet", "⟨S²⟩_in_ωB97M-V": 0.753, "starts_relaxed": {"by the learned potential": 16, "by DFT, until clearly higher": 1}, "in_PBE0-D3(BJ)": {"bonds_to_the_centre": [{"ligand": "Me", "count": 2, "distances_Å": {"Bi–C": 2.253}, "bond_order": 0.97, "relaxed_force_constant_N_per_m": 180, "ligand's_intrinsic_charge_e": -0.23}], "angles_degrees": {"C–Bi–C": [92]}, "centre's_charge_e": {"intrinsic": 0.46, "Bader": 0.62}, "centre's_intrinsic_spin_population": 1.03, "dipole_moment_D": 0.12, "highest_filled_level_eV": -5.34, "orbital_gap_eV": 3.03, "zero_point_energy_kJ_per_mol": 186.1, "entropy_at_298_K_J_per_mol_K": 333, "strongest_harmonic_infrared_bands_[cm⁻¹,km/mol]": [[478, 44], [803, 18], [1453, 11], [3060, 27], [3169, 14]], "atoms_Å": "Bi 0.000 0.000 0.000; C 0.480 -0.952 -1.985; H -0.381 -0.852 -2.646; H 0.712 -2.006 -1.841; H 1.336 -0.442 -2.425; C -0.292 2.024 -0.948; H -1.078 1.960 -1.699; H 0.639 2.332 -1.423; H -0.571 2.747 -0.183"}}, {"species": "OH", "name": "hydroxyl radical", "formula": "HO", "smiles": "[OH]", "spin": "doublet", "⟨S²⟩_in_ωB97M-V": 0.753}], "run_times": ["search over shapes, conformers and spins, with the learned potential OrbMol-v2, 3 runs (2 to 11 atoms): 14 to 47 s each on 4 vCPUs (AMD EPYC, Intel Xeon).", "PBE0-D3(BJ) relaxations and vibrations, in the DFT code, 3 runs (2 to 11 atoms): 5 to 206 s each on 4 vCPUs (AMD EPYC).", "single points in four functionals, with PBE0's charges and bond orders, in the DFT code, 3 runs (2 to 11 atoms): 8 to 92 s each on 4 vCPUs (AMD EPYC).", "PBE0 single points without and with spin–orbit coupling, in the DFT code, 3 runs (2 to 11 atoms): 4 to 11 s each on 4 vCPUs (AMD EPYC).", "CCSD(T) in a triple-zeta basis, and MP2 in a quadruple-zeta one, in the DFT code, 2 runs (9 to 11 atoms): 28 to 61 s each on 16 vCPUs (AMD EPYC).", "CCSD(T) in a triple-zeta basis, and MP2 in a quadruple-zeta one, in the DFT code (2 atoms): 3 s on 4 vCPUs (AMD EPYC).", "PBE0-D3(BJ) single points of the two unrelaxed fragments, in the DFT code (9 atoms): 7 s on 4 vCPUs (AMD EPYC)."]}